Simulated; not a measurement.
{"formula": "Rb6BrCl5", "space_group": "C2/m", "property": "orbital make-up of the electronic states", "method": {"name": "r²SCAN+rVV10, with Löwdin's projections of the states", "program": "our DFT code", "known_error": "In our tests on 61 crystals, our DFT code and VASP agreed within 0.05 eV on a centre and 1 point on a share nine times in ten, but another choice of orbitals often changes a share by 10 to 60% of itself, and typically moves a centre by 0.1 eV, or by 0.3 for an early metal's d and 0.7 for a metal's p."}, "notes": ["Our DFT code projects the states on free atoms' orbitals, made orthogonal by Löwdin's method, and our own script averages over energy, so counts and shares are approximate.", "A shell's centre is the mean energy of the middle 80% of its filled states, over all its element's atoms, and its marks are the means around their 10% and 90% points. Its count includes its share of the bonds, so a formally empty shell has one too.", "Energies are from the valence-band top, and states are counted down to −17 eV. A shell may have gaps between its marks, so its centre is a mean and needn't be a level. Weight in a distant band can pull a mark far out, and the centre too.", "The shares of the highest filled and the lowest empty state are means over any states that are degenerate with them. Those within 0.3 eV can differ, since a flatter band nearby can outweigh that state.", "These states are calculated without spin–orbit coupling, which would split Br 4p and Rb 4p.", "The remaining notes are on the crystal's structure and ground state.", "The gap of a halide in r²SCAN+rVV10 is typically 25 to 35% too narrow, by our tests."], "caution": "Some of these results are doubtful; see the notes after them.", "structure": {"cell": {"a": 8.083, "b": 13.996, "c": 8.08, "beta": 109.49}, "sites": [["Rb", "4i", 0.2564, 0, 0.7461], ["Rb", "8j", 0.2447, 0.3294, 0.746], ["Br", "2a", 0, 0, 0], ["Cl", "2d", 0, 0.5, 0.5], ["Cl", "4g", 0, 0.333, 0], ["Cl", "4h", 0, 0.1645, 0.5]], "relaxed_in": "r²SCAN+rVV10", "starting_structure": "a calculated one from the Alexandria database"}, "values": {"filled_shells": {"Rb 4p": {"electrons_per_atom": 6.0, "centre_eV": -8.37, "lower_mark_eV": -8.5, "upper_mark_eV": -8.3}, "Br 4p": {"electrons_per_atom": 5.8, "centre_eV": -0.12, "lower_mark_eV": -0.6, "upper_mark_eV": 0.0}, "Cl 3p": {"electrons_per_atom": 5.8, "centre_eV": -0.52, "lower_mark_eV": -0.8, "upper_mark_eV": -0.3}}, "shares_within_0.3_eV_of_the_valence_band_top_percent": {"Br 4p": 74, "Cl 3p": 23, "the rest": 3}, "shares_within_0.3_eV_of_the_conduction_band_bottom_percent": {"Cl 3p": 1, "the rest": 98}, "shares_of_the_highest_filled_state_percent": {"Br 4p": 69, "Cl 3p": 29, "the rest": 2}, "shares_of_the_lowest_empty_state_percent": {"the rest": 100}}, "ground_state": {"method": "r²SCAN+rVV10", "program": "our DFT code", "energy_above_hull_meV_per_atom": 7, "magnetic_order": "none"}, "notes_on_the_results": {"notes": ["The highest energy at which Rb 4p holds most of the states is −8.23 eV, and the next band begins 7.20 eV above that.", "The rest of the states lies in shells that aren't named, such as most elements' outer s, or in no orbital, as between the atoms. At the conduction-band bottom it is so large that the named shells are a poor description. Most metals' empty p shells aren't projected on, so their neighbours' counts and shares take in part of that weight."]}, "run_times": {"this_property": ["Our DFT code, r²SCAN+rVV10 single point with density of states (12 atoms, 4×4×4 k-mesh, 648-point k-mesh for the density of states): 43 s on 16 vCPUs (AMD EPYC)."]}}